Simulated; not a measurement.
{"formula": "Ca3GeO", "space_group": "Pm-3m", "property": "vacancy", "of": {"defect": "Ca vacancy", "charge": 0}, "method": {"name": "r²SCAN supercell, relaxed in a fixed cell", "program": "dft", "known_error": "In 25 pure metals the vacancy's energy was 0.3 eV from the measured one on average and up to 1.1 eV off, and five vacancies other than O's in compounds with a gap were 0.2 to 1.1 eV too low; no alloy or metallic compound was checked, and of magnetic compounds only two oxides, whose O vacancies were 0.3 and 0.9 eV too high."}, "notes": ["Only the neutral defect was calculated, though in a crystal with a gap a charged one may cost less.", "The remaining notes are on the crystal's structure and ground state.", "A measured crystal that otherwise matches it is reported with a distortion to a lower symmetry, which the calculated one lacks."], "caution": "The crystal's structure or ground state is in some doubt; see the notes after the results.", "values": {"formation_energy_with_its_atom_put_in_its_element_eV": null, "element_as": null, "change_of_net_moment_muB": null}, "structure": {"cell": {"a": 4.704}, "sites": [["Ca", "3c", 0, 0.5, 0.5], ["Ge", "1a", 0, 0, 0], ["O", "1b", 0.5, 0.5, 0.5]], "relaxed_in": "r²SCAN", "starting_structure": "a calculated one from the Materials Project"}, "ground_state": {"method": "r²SCAN", "program": "dft", "energy_above_hull_meV_per_atom": 0, "magnetic_order": "none"}, "notes_on_the_results": {"notes": ["Its energy isn't settled. The electrons or holes that it frees crowd the bands of so small a supercell, which can make its energy far too high. In a supercell of 60 atoms that repeats every 11.5 Å, the calculation gave 1.12 eV for the vacancy, against fcc Ca (space group Fm-3m). That is after 0.84 eV was taken off, by an estimate, for electrons or holes that crowd the bands. A lone vacancy's energy in this crystal may be very different, so nothing here counts as a value. A learned potential (PET-OMat) gave DFT its first guess.", "The remaining notes are on the crystal's structure and ground state.", "In r²SCAN, a gap as narrow as this crystal's is often half the real one, or less."]}, "run_times": {"this_property": ["The learned potential PET-OMat, relaxations of a supercell with a vacancy (59 atoms, 1 defect position): 46 s on 16 vCPUs (AMD EPYC).", "r²SCAN relaxation in a fixed cell, 2 runs (8 k-points): 74 s (60 atoms, 4 steps) and 3.3 min (59 atoms, 5 steps) on 16 vCPUs (AMD EPYC).", "r²SCAN single point, 5 runs: from 30 s (59 atoms, 8 k-points) to 2.8 min (59 atoms, 8 k-points, spin-polarised) on 16 vCPUs, summing to 5.5 min.", "r²SCAN single point, 2 runs (5 atoms): 4 s (432 k-points) and 4 s (96 k-points) on 4 vCPUs (Intel Xeon).", "Together these used 2.9 vCPU-hours.", "Its runs, timed or not, include those on the perfect crystal, but not any shared ones behind its element's energy."]}}